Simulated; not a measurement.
{"formula": "Y6AgS5", "space_group": "C2/m", "property": "plasma frequency and Fermi velocity", "method": {"name": "r²SCAN", "program": "The DFT code and BoltzTraP2 26.3.1", "known_error": "In our tests on 28 metals, its plasma frequencies missed the measured ones by 13% in the median and were mostly too high, most of all in the magnets Fe and FeSn, at 1.7 and 2.6 times the measured."}, "notes": ["BoltzTraP2 interpolated the bands from 654 irreducible k-points. The sums over the Fermi surface are at 300 K, without spin–orbit coupling. The plasma frequency is Drude's, unscreened. All electrons are taken to have one mean free path λ, which isn't calculated. Correlations that make electrons heavier are left out."], "structure": {"cell": {"a": 6.859, "b": 11.872, "c": 6.845, "beta": 109.5}, "sites": [["Ag", "2a", 0, 0, 0], ["Y", "4i", 0.2566, 0, 0.745], ["Y", "8j", 0.2453, 0.3287, 0.7467], ["S", "2d", 0, 0.5, 0.5], ["S", "4g", 0, 0.3345, 0], ["S", "4h", 0, 0.1668, 0.5]], "relaxed_in": "r²SCAN", "starting_structure": "a calculated one from the Alexandria database"}, "values": {"plasma_frequency_eV": 2.67, "rms_fermi_velocity_1e5_m_per_s": 3.93, "resistivity_times_mean_free_path_1e-16_ohm_m2": 29.1, "lowest_plasma_frequency_eV": 2.35, "highest_plasma_frequency_eV": 2.9, "resistivity_times_mean_free_path_along_best_axis_1e-16_ohm_m2": 25.2, "resistivity_times_mean_free_path_along_worst_axis_1e-16_ohm_m2": 35.6}, "ground_state": {"method": "r²SCAN", "program": "dft", "energy_above_hull_meV_per_atom": 19, "magnetic_order": "none"}, "notes_on_the_results": {"notes": ["The plasma frequency is 2.90 eV at 18° from the normal to the ab plane, 2.73 at 18° from a and 2.35 along b, with a root mean square of 2.67. On their own k-mesh, these sums have 0.39 states per eV and atom at the Fermi level.", "The resistivity times λ is 25.2 × 10⁻¹⁶ Ω m² at 14° from the normal to the ab plane, 28.3 at 14° from a and 35.6 along b, with a harmonic mean of 29.1."]}, "run_times": {"this_property": ["r²SCAN single point with band energies, 5 runs (12 atoms, 192 k-points): from 11 s (bands at 94 k-points) to 33 s (bands at 320 k-points) on 16 vCPUs (AMD EPYC), summing to 1.8 min.", "BoltzTraP2, band interpolation and Boltzmann transport, 3 runs (12 atoms, 6 bands): from 2 s (94 irreducible k-points) to 5 s (654 irreducible k-points) on 4 vCPUs, summing to 10 s.", "Together these used 29 vCPU-minutes."]}}